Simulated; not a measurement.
{"formula": "Zr2TaRu5B2", "space_group": "P4/mbm", "property": "optical response and colour of a metal", "method": {"name": "r²SCAN", "program": "dft", "known_error": "In our tests on 21 metals, its reflectance near 633 nm missed the measured one by 4 percentage points in the median, but by 19 to 28 in copper, TiN and AuAl₂, and in an earlier test by 38 in VN."}, "notes": ["The spectrum is that of independent particles, without local fields or spin–orbit coupling. The free electrons' damping isn't calculated, but taken as 0.1 eV. The transitions between bands are smeared by 0.1 eV, and their lifetimes, which would smooth peaks and dips, are left out.", "A reflectance is a flat surface's at normal incidence, and the colour is that of its mirror reflection in daylight. They and ε are means over polarisations. The film is free-standing and has that mean ε, and the sunlight is AM1.5G. The sphere is far smaller than the wavelength, and a value for a range is a mean over photon energy.", "The lowest plasmon is taken as the first energy at which ε₁ rises through zero with an ε₂ under 2, or under 5 if that zero is sharp. The strongest peak of energy loss can lie far higher. Over 8 eV ε₁ often grazes zero, so the plasmon can be many eV wide, and another zero could have counted. Its energy hasn't been tested against measurement."], "structure": {"cell": {"a": 9.447, "c": 3.093}, "sites": [["Zr", "4g", 0.1756, 0.6756, 0], ["Ta", "2a", 0, 0, 0], ["Ru", "2c", 0, 0.5, 0.5], ["Ru", "8j", 0.0706, 0.218, 0.5], ["B", "4g", 0.379, 0.879, 0]], "relaxed_in": "r²SCAN", "starting_structure": "a calculated one from the Alexandria database"}, "values": {"unscreened_plasma_energy_of_free_electrons_eV": 2.85, "least_unscreened_plasma_energy_over_polarisations_eV": 2.74, "polarisation_of_plasmon_and_onset": "none, as they are those of the mean ε", "lowest_plasmon_eV": 23.6, "interband_onset_eV": null, "reflectance_percent": {"450 nm": 56, "550 nm": 55, "633 nm": 54, "650 nm": 54}, "permittivity_at_633_nm": {"ε1": 21, "ε2": 26}, "interband_ε2": {"0.5 eV": 15, "0.75 eV": 11, "1 eV": 11, "1.25 eV": 14, "1.5 eV": 18, "2 eV": 25, "3 eV": 28, "5 eV": 16}, "colour_CIELAB": {"L*": 79, "a*": -1, "b*": -1, "C*": 2}, "sunlight_absorbed_by_an_opaque_piece_percent": 48, "daylight_through_a_10_nm_film_percent": 14, "width_of_hyperbolic_range_eV": 0.0, "absorption_of_a_small_sphere_in_water_um2_per_um3": {"400 to 700 nm": 6.6, "700 to 1350 nm": 2.2}, "mean_interband_ε2_from_800_to_2500_nm": 13}, "ground_state": {"method": "r²SCAN", "program": "dft", "energy_above_hull_meV_per_atom": 0, "magnetic_order": "none"}, "notes_on_the_results": {"notes": ["The free electrons' plasma energy is 2.85 eV (2.9 across c and 2.7 along c). The mean ε₁ first rises through zero at 0.62 eV, but with an ε₂ of 13 that is too damped to count as a plasmon. The lowest zero that is sharp, or has little loss, is the plasmon at 23.60 eV.", "Up to 8 eV, the mean ε₂ of the transitions between bands has a local peak of 30 at 2.5 eV. It is already over 1 at 0.3 eV, the lowest energy that is looked at, so no onset is given. A clear window, in which it stays under 1 just above the plasmon, is looked for only where the plasmon lies under 5 eV.", "At 633 nm, depending on the polarisation, it reflects 53% across c and 56% along c, a contrast of 3 points.", "Between 0.5 and 5 eV, a small sphere of it in water absorbs with its most prominent peak at 0.65 eV, where its cross-section for each volume is 3.6 μm² per μm³ and ε is −2.1 + 15i for the polarisation that absorbs most. By 5 eV that cross-section has risen further, to 32. The sphere's plasmon needs ε₁ near −3.5 and a small ε₂.", "From 4.21 eV to 5.05 eV, ε₁ is negative for one polarisation and positive for another, and that is the widest of several such stretches. But to count as hyperbolic it has to be larger in size than ε₂ in both, and no such range is 0.05 eV wide. Within that stretch it comes nearest at 4.40 eV, where ε is −1.0 + 18i across c and 0.99 + 17i along c."]}, "run_times": {"this_property": ["r²SCAN single point with independent-particle optics (20 atoms, 224 k-points, 112-point k-mesh for the optics, 290 bands, k·p interpolation between the k-points): 4.0 min on 4 vCPUs (AMD EPYC)."]}}